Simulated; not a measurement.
{"formula": "CoInSn2Te", "space_group": "P4/mmm", "property": "relaxed structure and formation energy", "method": {"name": "r²SCAN+rVV10", "program": "dft"}, "notes": ["A learned potential took the relaxation's first steps, and DFT finished it. No distortion of lower symmetry was looked for, except any that an order of spins or orbitals brings, so the crystal may be unstable against one.", "The values with spin–orbit coupling rest on a further run, with no atom moved. All the others leave it out.", "The hull is built from a list of measured and predicted phases of these elements, in the same method. Most of those were relaxed by a learned potential and then loosely by DFT, which in a few left the potential's cell as it was.", "In our tests the cohesive energies of 22 transition metals missed by 0.4 eV per atom on average, and a compound carries its elements' errors in proportion.", "The states at the Fermi level are averaged over about 0.1 eV.", "Our list of phases has no other structure of this formula, so none was compared.", "r²SCAN puts the magnetic metals Cr, Fe and Co too low in energy beside many of their compounds, so this crystal's energy above the hull may be too high."], "values": {"formation_energy_eV_per_atom": -0.062, "energy_above_hull_meV_per_atom": 113, "cohesive_energy_eV_per_atom": 3.48, "band_gap_eV": 0.0, "states_at_fermi_level_per_eV_per_atom": 0.12, "unenhanced_sommerfeld_coefficient_mJ_per_K2_per_mol_of_atoms": 0.29, "density_g_per_cm3": 7.38, "volume_Å3_per_atom": 24.23, "magnetic_order": "none", "formation_energy_with_spin_orbit_eV_per_atom": -0.059, "band_gap_with_spin_orbit_eV": 0.0, "states_at_fermi_level_with_spin_orbit_per_eV_per_atom": 0.12, "dimensions_of_bonding": 3, "is_polar": false, "nearest_neighbours_Å": {"Co–Sn": 2.45, "Co–In": 2.51, "In–Te": 3.47}, "neighbours": {"Co": "4 Sn at 2.45 Å and 2 In at 2.51 Å", "In": "2 Co at 2.51 Å (180° apart) and 4 Te at 3.47 Å", "Sn": "2 Co at 2.45 Å (180° apart), 4 Sn at 3.47 Å, 4 In at 3.51 Å and 4 Te at 3.51 Å", "Te": "4 In at 3.47 Å and 8 Sn at 3.51 Å [TeIn₄Sn₈ cuboctahedron]"}, "lowest_mixture_of_other_formulas": [{"formula": "InTe", "space_group": "R3m", "share_of_atoms": 0.4, "formation_energy_eV_per_atom": -0.439, "structure_is_by_analogy": true}, {"formula": "Sn", "share_of_atoms": 0.4}, {"formula": "Co", "share_of_atoms": 0.2}], "energy_above_that_mixture_meV_per_atom": 113}, "structure": {"cell": {"a": 4.908, "c": 5.029}, "sites": [["Co", "1a", 0, 0, 0], ["In", "1b", 0, 0, 0.5], ["Sn", "2f", 0, 0.5, 0], ["Te", "1d", 0.5, 0.5, 0.5]], "relaxed_in": "r²SCAN+rVV10", "before_relaxation": {"source": "a calculated one from the Alexandria database", "space_group": "P4/mmm", "cell": {"a": 4.971, "c": 5.069}, "sites": [["Co", "1a", 0, 0, 0], ["In", "1b", 0, 0, 0.5], ["Sn", "2f", 0, 0.5, 0], ["Te", "1d", 0.5, 0.5, 0.5]]}}, "notes_on_the_results": {"notes": ["Through its 4 Te, In shares edges with 4 In and 8 Sn, and corners with 4 In (In–Te–In 180°) and 16 Sn. Through its 4 Te, Sn shares edges with 4 In and 8 Sn, and corners with 8 In and 12 Sn (Sn–Te–Sn 121 to 180°). That count leaves out Co.", "The formation energy is relative to ferromagnetic fcc Co (lower in r²SCAN+rVV10 than its usual form), fcc In, grey Sn and trigonal Te.", "No lower state came from starting with parallel spins.", "It has no gap, as the valence and conduction bands overlap, by at least 0.44 eV.", "With spin–orbit coupling it has no gap, as the valence and conduction bands overlap by at least 0.34 eV. Without it there is none, as they overlap by at least 0.44 eV. The two overlaps come from different k-points, so a change in them needn't all be the coupling's."], "on_the_method": {"known_error": "On compounds with a large volume per atom in our tests, it missed measured formation enthalpies by 0.06 eV per atom and volumes by 1.7% on average. Its competing phases and elements may have used any of our builds. Put on one zero, their energies agreed within 0.13 meV per atom in nine of ten, but about one magnetic run in fifty ended in another state."}}, "run_times": {"relaxation_and_ground_state": ["The learned potential PET-OMat, first guess at the structure, which DFT may not use (5 atoms): 8 s on 4 vCPUs (AMD EPYC).", "r²SCAN+rVV10 single point, 4 runs (5 atoms): from 7 s (250 k-points, light settings) to 21 s (250 k-points, spin-polarised, light settings) on 4 vCPUs (Intel Xeon), summing to 56 s.", "r²SCAN+rVV10 relaxation (5 atoms, 320 k-points, 5 steps): 16 s on 4 vCPUs (Intel Xeon).", "r²SCAN+rVV10 relaxation (5 atoms, 686 k-points, 4 steps): 7 s on 16 vCPUs (AMD EPYC).", "r²SCAN+rVV10 single point with band energies, 3 runs (5 atoms, 360 k-points): from 12 s (bands at 7 k-points) to 20 s (bands at 22 k-points) on 4 vCPUs (Intel Xeon), summing to 51 s.", "r²SCAN+rVV10 single point with band energies (5 atoms, 360 k-points, bands at 561 k-points): 8 s on 16 vCPUs (AMD EPYC).", "r²SCAN+rVV10 single point with density of states (5 atoms, 216 k-points, 1,728-point k-mesh for the density of states): 18 s on 4 vCPUs (Intel Xeon).", "r²SCAN+rVV10+SOC single point with density of states (5 atoms, 216 k-points, 1,728-point k-mesh for the density of states): 31 s on 16 vCPUs (Intel Xeon).", "r²SCAN+rVV10+SOC single point with band energies (5 atoms, 216 k-points, bands at 12 k-points): 7 s on 16 vCPUs (AMD EPYC).", "Together these used 24 vCPU-minutes."]}}